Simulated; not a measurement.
{"formula": "Fe4Co", "space_group": "C2/m", "property": "electric field gradients and quadrupole couplings", "method": {"name": "r²SCAN", "program": "dft", "known_error": "In our tests on 74 crystals, none a known magnet or with a U, 83 quadrupole couplings lay typically 10% from the measured ones, but small ones can be far off, and in four salts with nearly degenerate d orbitals Fe's Mössbauer splittings were mostly 1.6 to 3 times too large."}, "notes": ["The gradients are for atoms at rest. Vzz is the tensor's principal value of largest size. A coupling is the size of eQVzz/h, for the isotope's tabulated quadrupole moment Q (Stone, IAEA, INDC(NDS)-0833, 2021). A site's number counts its element's sites in the structure's order.", "The gradients are those of the magnetic state, whose order, uneven filling of the orbitals or slight distortion can give a site a gradient or an asymmetry that the structure's symmetry forbids. Where it makes a site's atoms differ, the largest is given. An NQR line leaves out the hyperfine field of that order, which would split it.", "The remaining notes are on the crystal's structure and ground state.", "r²SCAN puts the magnetic metals Cr, Fe and Co too low in energy beside many of their compounds, so one that has been made can seem unstable, most of all where that element is among its competing phases.", "r²SCAN can give a metal moments that are too large, or that the real one lacks, and can choose the wrong order."], "caution": "Some of these results are doubtful; see the notes after them.", "values": {"sites": {"Fe1": {"Vzz_1e21_V_per_m2": -0.76, "asymmetry": 0.94}, "Fe2": {"Vzz_1e21_V_per_m2": 1.37, "asymmetry": 0.72}, "Co": {"Vzz_1e21_V_per_m2": 2.18, "asymmetry": 0.01, "Vzz_axis": "along c (towards a neighbouring Co)", "isotope": "59Co", "quadrupole_coupling_size_MHz": 22.1, "highest_NQR_line_MHz": 4.74}}}, "structure": {"cell": {"a": 11.688, "b": 4.023, "c": 2.474, "beta": 97.94}, "sites": [["Fe", "4i", 0.1997, 0, 0.8061], ["Fe", "4i", 0.401, 0, 0.6117], ["Co", "2a", 0, 0, 0]], "relaxed_in": "r²SCAN", "starting_structure": "a calculated one from the Alexandria database"}, "ground_state": {"method": "r²SCAN", "program": "dft", "energy_above_hull_meV_per_atom": 26, "magnetic_order": "ferromagnetic"}, "notes_on_the_results": {"notes": ["By Löwdin's projections, Co's d orbitals hold 7.74 electrons, and dxy + dx²−y² − (dxz + dyz)/2 − dz² is +0.07, with z along the axis of Vzz. These counts move charge from anions to cations, so they compare only between sites with like neighbours, and to about 0.03 electron. A positive imbalance makes Vzz more positive, but uneven p orbitals, which aren't counted, often outweigh it.", "At Fe1 and Fe2, a coarser mesh of k-points may change the gradient by up to a quarter, or by 0.04 × 10²¹ V/m² where it is small.", "Where the asymmetry is near 1, Vzz's sign and axis say little.", "The remaining notes are on the crystal's structure and ground state.", "The crystal lies 26 meV per atom above another structure of this formula, one from Alexandria in space group I4/mmm."]}, "run_times": {"this_property": ["r²SCAN single point with electric field gradients, 2 runs (5 atoms, spin-polarised): 58 s (3,672 k-points) and 2.3 min (7,350 k-points) on 16 vCPUs (AMD EPYC).", "r²SCAN single point (5 atoms, 1,600 k-points, spin-polarised): 29 s on 16 vCPUs (AMD EPYC).", "Together these used 61 vCPU-minutes."]}}